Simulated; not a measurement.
{"formula": "Hf8Fe2Pt", "space_group": "C2/m", "property": "orbital make-up of the electronic states", "method": {"name": "r²SCAN, with Löwdin's projections of the states", "program": "our DFT code", "known_error": "In our tests on 61 crystals, our DFT code and VASP agreed within 0.05 eV on a centre and 1 point on a share nine times in ten, but another choice of orbitals often changes a share by 10 to 60% of itself, and typically moves a centre by 0.1 eV, or by 0.3 for an early metal's d and 0.7 for a metal's p."}, "notes": ["Our DFT code projects the states on free atoms' orbitals, made orthogonal by Löwdin's method, and our own script averages over energy, so counts and shares are approximate.", "A shell's centre is the mean energy of the middle 80% of its filled states, over all its element's atoms, and its marks are the means around their 10% and 90% points. Its count includes its share of the bonds, so a formally empty shell has one too.", "Energies are from the Fermi level, and states are counted down to −12 eV, or −17 for Hf 5d. A shell may have gaps between its marks, so its centre is a mean and needn't be a level. Weight in a distant band can pull a mark far out, and the centre too.", "Densities of states are of both spins, and are converged to about 5%, except beside narrow peaks and in dips. Those at the Fermi level are averaged over about 0.1 eV, so beside a steep edge they take in its tail.", "The rest of the states lies in shells that aren't named, such as most elements' outer s, or in no orbital, as between the atoms. Most metals' empty p shells aren't projected on, so their neighbours' counts and shares take in part of that weight.", "These states are calculated without spin–orbit coupling, which would split Hf 5d and Pt 5d.", "The remaining notes are on the crystal's structure and ground state.", "r²SCAN puts the magnetic metals Cr, Fe and Co too low in energy beside many of their compounds, so one that has been made can seem unstable, most of all where that element is among its competing phases."], "caution": "The crystal's structure or ground state is in some doubt; see the notes after the results.", "values": {"filled_shells": {"Hf 5d": {"electrons_per_atom": 3.1, "centre_eV": -1.99, "lower_mark_eV": -4.2, "upper_mark_eV": -0.4}, "Fe 3d": {"electrons_per_atom": 6.9, "centre_eV": -1.74, "lower_mark_eV": -2.8, "upper_mark_eV": -0.7}, "Pt 5d": {"electrons_per_atom": 8.8, "centre_eV": -4.36, "lower_mark_eV": -4.9, "upper_mark_eV": -2.7}}, "states_at_the_fermi_level_per_eV_per_atom": 0.74, "mean_states_per_eV_per_atom_in_ranges_from_the_fermi_level": {"−1.5 to 0 eV": 1.05, "−0.3 to 0 eV": 0.8, "0 to 0.3 eV": 0.67, "0 to 1.5 eV": 0.9}, "shares_at_the_fermi_level_percent": {"Hf 5d": 66, "Fe 3d": 14, "Pt 5d": 3, "the rest": 17}, "states_at_the_fermi_level_per_eV_per_atom_of_its_element": {"Hf 5d": 0.68, "Fe 3d": 0.57, "Pt 5d": 0.22}}, "structure": {"cell": {"a": 16.563, "b": 4.535, "c": 6.065, "beta": 110.41}, "sites": [["Hf", "4i", 0.096, 0, 0.4826], ["Hf", "4i", 0.1784, 0, 0.0036], ["Hf", "4i", 0.2984, 0, 0.6546], ["Hf", "4i", 0.4696, 0, 0.2311], ["Fe", "4i", 0.3331, 0, 0.2685], ["Pt", "2a", 0, 0, 0]], "relaxed_in": "r²SCAN", "starting_structure": "a calculated one from the Alexandria database"}, "ground_state": {"method": "r²SCAN", "program": "our DFT code", "energy_above_hull_meV_per_atom": 144, "magnetic_order": "antiferromagnetic", "kind_of_order_is_decided_in_this_method": false}, "notes_on_the_results": {"notes": ["Within 1.5 eV of the Fermi level the density of states, per eV and atom and averaged over about 0.1 eV, is highest (1.32) at −1.35 eV. Within 1.5 eV of the Fermi level it is lowest (0.65) at +0.25 eV.", "The remaining notes are on the crystal's structure and ground state.", "The magnetic order is undecided, since the lowest states are too close to rank with confidence. DFT often gives a metal weak moments that the real one lacks, so this one's may not be real."]}, "run_times": {"this_property": ["Our DFT code, r²SCAN single point with density of states, 2 runs (22 atoms, 144 k-points, 825-point k-mesh for the density of states, spin-polarised): 18 to 24 min each on 16 vCPUs (Intel Xeon)."]}}